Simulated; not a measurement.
{"formula": "Sc4Ir3Pt", "space_group": "R-3m", "property": "Bader charges", "method": {"name": "r²SCAN, with Bader's analysis of the density", "program": "our DFT code", "known_error": "In our tests on over 100 crystals, our DFT code's and VASP's mean charges of an element differed by 0.01 e in the median, and by about 0.3 e at most, in perchlorates, where our DFT code's match a calculation with all the electrons."}, "notes": ["A Bader charge is not an oxidation state: in a salt it's usually smaller, and in an alloy it also counts how the atoms share the space.", "Our own script averages the atoms' charges, and gives any maximum of the density on a bond between two like atoms of a non-metal or metalloid to those atoms.", "Electrons between the atoms, as in an electride, count as an atom's unless the density has a maximum there.", "The values leave out spin–orbit coupling."], "structure": {"cell": {"a": 4.57, "c": 22.381}, "sites": [["Sc", "6c", 0, 0, 0.124], ["Sc", "6c", 0, 0, 0.374], ["Ir", "3a", 0, 0, 0], ["Ir", "6c", 0, 0, 0.2502], ["Pt", "3b", 0, 0, 0.5]], "relaxed_in": "r²SCAN", "starting_structure": "a calculated one from the Alexandria database"}, "values": {"mean_charges_e": {"Sc": 1.65, "Ir": -1.67, "Pt": -1.58}, "mean_basin_volumes_Å3": {"Sc": 9.6, "Ir": 24.2, "Pt": 23.9}}, "ground_state": {"method": "r²SCAN", "program": "our DFT code", "energy_above_hull_meV_per_atom": 29, "magnetic_order": "none"}, "notes_on_the_results": {"notes": ["The remaining notes are on the crystal's structure and ground state.", "Another structure of this formula, one built by analogy with a form of Sc₄OsIr₃, in space group P4/mmm, lies 19 meV per atom below the crystal."]}, "run_times": {"this_property": ["Our DFT code, r²SCAN single point with Bader charges (8 atoms, 864 k-points): 25 s on 4 vCPUs (Intel Xeon)."]}}